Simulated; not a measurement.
{"formula": "ZnSnAsP", "space_group": "I2_12_12_1", "property": "point defect", "of": {"defect": "Sn vacancy"}, "method": {"name": "HSE06 supercell at one k-point, with the atoms held where r²SCAN left them after a search in PBEsol, and corrected for its size", "program": "VASP 6.6.1, with our DFT code for the band gap and the permittivities, and pydefect 0.10.1 for the correction", "known_error": "This sort of defect wasn't checked systematically, but donors' levels deeper than 0.1 eV were 0.3 eV from measured ones on average, and anion vacancies' 0.5 eV."}, "notes": ["Charges from +2 to −4 were calculated, in a supercell of 48 atoms whose images lie 10.8 Å apart. There, at one mean-value k-point, away from Γ, VASP relaxed 52 defect structures with PBEsol, and then, with r²SCAN, the best at each charge that the defect held. A relaxation stops, often at its first step in the second functional, once it is predicted to gain under 4 meV more in the first or 8 meV in the second, and that gain is counted. One that runs out of steps may have up to 50 meV left. The size correction (after Kumagai and Oba) uses a static permittivity of 14.1 to 14.3 by axis."], "caution": "Some of these results are doubtful; see the notes after them.", "structure": {"cell": {"a": 5.737, "b": 5.766, "c": 11.557}, "sites": [["Zn", "4c", 0, 0.25, 0.1164], ["Sn", "4c", 0, 0.25, 0.6236], ["As", "4a", 0.779, 0, 0.25], ["P", "4b", 0.25, 0.0169, 0]], "relaxed_in": "r²SCAN", "starting_structure": "a calculated one, made by putting other elements into a structure from the Materials Project or the Crystallography Open Database and relaxing it with the learned potential PET-OMat"}, "values": {"host_band_gap_eV": 1.14, "stable_charges": [2, 0], "further_charges_may_be_stable": true, "transition_levels": [{"charges": "+2/0", "above_valence_band_eV": 0.05, "below_conduction_band_eV": 1.08}]}, "ground_state": {"method": "r²SCAN", "program": "our DFT code", "energy_above_hull_meV_per_atom": 5, "magnetic_order": "none"}, "notes_on_the_results": {"notes": ["VASP then ran HSE06 on four of the defect's structures and on the perfect cell, with the atoms held. Those are the states that were stable in r²SCAN or might become so, and the hybrid hasn't tested any other charge. The valence-band top is the perfect cell's highest level, moved by r²SCAN's step from its k-point to the true top, and the gap of 1.1 eV is HSE06's by our DFT code. These values leave out spin–orbit coupling, which narrows the ground state's gap by 0.06 eV.", "As the Fermi level rises through the gap, the defect's charge goes from +2 to 0. (+2/0) lies 0.05 eV above the valence-band top and 1.08 eV below the conduction-band bottom. It takes more than one electron at once, but there the charge +1 lies 0.04 eV higher, so near that a negative U isn't shown. No negative state was found to be stable in the gap.", "Counting from the valence-band top, the study from r²SCAN's energies, in the same gap, has (+2/0) at 0.05 eV.", "At a charge of 0, one As atom nearby moves 2.5 Å, into the empty site, and then has 2 P at 2.40 Å and 1 As at 2.52 Å. At a charge of +2, one As atom nearby moves 2.4 Å, into the empty site, and then has 2 P at 2.39 to 2.41 Å and 1 As at 2.50 Å.", "At a charge of −2 or above, the vacancy's holes can bond the anions around it in many ways. So further starting structures brought those anions together, or moved one towards the empty site. The most promising new structures, if any, were also relaxed in r²SCAN, and count where it finds them clearly lower. A still lower one isn't ruled out. That near the valence-band top, and at so high a charge, (+2/0) may not lie in the gap at all, given the error of the correction for the cell's size.", "At a charge of 0 and +2 it has in effect become As on Sn's site beside a vacancy of As. No barrier to that change was calculated, so a plain vacancy may persist, with other levels. Only the nearest neighbours are listed, so longer bonds may be left out.", "The remaining notes are on the crystal's structure and ground state.", "At its size, the gap in r²SCAN is typically 20 to 40% too narrow, by our tests, and can be under half the real one."]}, "run_times": {"this_property": ["Our DFT code, r²SCAN single point (8 atoms, 48 k-points): 7 s on 4 vCPUs (AMD EPYC).", "Our DFT code, HSE06 single point with band energies (8 atoms, 75 k-points, bands at 1 k-point): 56 s on 16 vCPUs (AMD EPYC).", "Our DFT code, r²SCAN single point with band energies (8 atoms, 5×5×5 k-mesh, bands at 4 k-points): 12 s on 4 vCPUs (AMD EPYC).", "Our DFT code, r²SCAN DFPT Γ-point phonons, permittivity and Born charges with their ground state (8 atoms, 200 k-points, further k-points of its own for the field's response): 6.9 min on 16 vCPUs (AMD EPYC).", "pydefect, finite-size charge corrections, 51 runs: 2 to 5 s each on 4 vCPUs, summing to 2.4 min.", "Its runs, timed or not, include those on the perfect crystal, and the semilocal search for the defect's structures."]}}